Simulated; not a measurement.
{"formula": "PtIn6Ge2O9", "space_group": "Fm-3m", "property": "Seebeck coefficient against doping and temperature", "of": {"carriers": "holes"}, "method": {"name": "Boltzmann equation at a constant relaxation time, on HSE06's bands with spin–orbit coupling, as our own script fitted them to its levels and r²SCAN's", "program": "The DFT code and BoltzTraP2 26.3.1"}, "notes": ["BoltzTraP2 interpolated the bands from 63 k-points that symmetry leaves distinct, and misses further points near the edges by about 1 meV.", "Each mass is that of one parabolic band with as many holes and the same conductivity or Seebeck coefficient.", "While one sign of carrier conducts, the coefficient depends on how the relaxation time changes with energy, and not on its length. The second set of values has scattering in proportion to the density of states, which in doped crystals missed measurements by more, nearly always falling short, and sometimes had the wrong sign.", "Doping only moves the Fermi level in the static crystal's bands, which is crude at 10²¹ per cm³. Phonon drag and polarons are left out, and whether the crystal can be so doped or so heated isn't calculated.", "The remaining notes are on the crystal's structure and ground state.", "The gap of an oxide of Zn, Cd, In or tetravalent Sn in r²SCAN is often half the real one."], "caution": "Some of these results are doubtful; see the notes after them.", "values": {"net_doping_per_cm3": [1e+18, 1e+19, 1e+20, 1e+21], "seebeck_coefficient_microvolt_per_K": {"300 K": [700, 502, 308, 138], "600 K": [773, 574, 376, 179], "900 K": [802, 604, 406, 207]}, "seebeck_coefficient_with_scattering_by_density_of_states_microvolt_per_K": {"300 K": [611, 414, 222, 76], "600 K": [741, 543, 347, 172], "900 K": [805, 607, 410, 222]}, "conductivity_over_relaxation_time_1e18_per_ohm_m_s": {"300 K": [0.01, 0.099, 0.96, 7.6], "600 K": [0.0061, 0.061, 0.6, 5.4], "900 K": [0.0047, 0.047, 0.46, 4.2]}, "fermi_level_below_the_valence_band_top_eV": {"300 K": [-0.15, -0.09, -0.03, 0.05], "600 K": [-0.36, -0.24, -0.12, 0.01], "900 K": [-0.59, -0.41, -0.23, -0.04]}, "conductivity_mass_in_electron_masses": {"300 K": [2.8, 2.8, 2.9, 3.7], "600 K": [4.6, 4.6, 4.7, 5.3], "900 K": [6.0, 6.0, 6.1, 6.6]}, "seebeck_mass_in_electron_masses": {"300 K": [4.9, 4.9, 5.0, 5.4], "600 K": [4.3, 4.3, 4.3, 4.0], "900 K": [3.7, 3.7, 3.6, 3.4]}, "highest_power_factor_over_relaxation_time_1e10_W_per_m_K2_s": {"300 K": 15, "600 K": 17, "900 K": 18}, "doping_at_that_power_factor_per_cm3": {"300 K": 7e+20, "600 K": 9e+20, "900 K": 1e+21}, "seebeck_coefficient_at_that_power_factor_microvolt_per_K": {"300 K": 161, "600 K": 192, "900 K": 207}, "gap_of_these_bands_eV": 2.49}, "structure": {"cell": {"a": 10.1}, "sites": [["Pt", "4a", 0, 0, 0], ["In", "24e", 0.2615, 0, 0], ["Ge", "8c", 0.25, 0.25, 0.25], ["O", "4b", 0.5, 0.5, 0.5], ["O", "32f", 0.3504, 0.3504, 0.3504]], "relaxed_in": "r²SCAN", "starting_structure": "a measured one from the Crystallography Open Database"}, "ground_state": {"method": "r²SCAN", "program": "dft", "energy_above_hull_meV_per_atom": 0, "magnetic_order": "none"}, "notes_on_the_results": {"notes": ["The bands are r²SCAN's, corrected by a fit to HSE06's own levels at 33 k-points. Near the edges the fit misses a point that is left out of it by about 1 meV, on average.", "The bands have a gap of 2.49 eV, against a gap of 1.93 eV in r²SCAN with spin–orbit coupling.", "Within 0.3 eV of their top, the valence bands have maxima at L (4 valleys), at X (3 valleys, 0.08 eV lower), at Γ (one valley, 0.23 eV lower) and at L (4 valleys, 0.23 eV lower). Valleys with a barrier of under 15 meV between them count as one.", "The highest power factor is sought among the dopings of 10¹⁷ to 10²¹ per cm³ that give the coefficient the carriers' own sign, and leave the Fermi level within 0.5 eV of the gap. At 900 K it is still rising at one of those limits."], "on_the_method": {"known_error": "In our only tests with gaps over 1 eV in r²SCAN, on three oxides and TiCoSb, whose gaps reach 2.2 eV, it fell short of all 14 measured coefficients, typically by a third."}}, "run_times": {"this_property": ["r²SCAN+SOC single point with band energies, 5 runs (18 atoms, 4×4×4 k-mesh): from 11 s (bands at 3 k-points) to 26 s (bands at 57 k-points) on 16 vCPUs (AMD EPYC), summing to 86 s.", "Gaussian-process model of a hybrid's correction to the bands, 3 runs: 1 s each on 4 vCPUs (AMD EPYC), summing to 3 s.", "HSE06+SOC single point with band energies, 3 runs (18 atoms, 16 k-points, light settings): from 86 s (bands at 9 k-points) to 1.7 min (bands at 12 k-points) on 32 vCPUs (AMD EPYC), summing to 4.8 min.", "BoltzTraP2, band interpolation and Boltzmann transport (18 atoms, 4 bands, 63 irreducible k-points): 4 s on 4 vCPUs (AMD EPYC).", "BoltzTraP2, band interpolation and search for valleys (18 atoms, 4 bands, 63 irreducible k-points): 2 s on 4 vCPUs (AMD EPYC).", "Together these used 2.9 vCPU-hours."]}}